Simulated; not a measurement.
{"formula": "BaPd2Al9", "space_group": "P6/mmm", "property": "relaxed structure and formation energy", "method": {"name": "r²SCAN", "program": "dft", "known_error": "On alloys and other crystals with few anions or none in our tests, it missed measured formation enthalpies by 0.05 eV per atom and volumes by 1.5% on average. Its competing phases and elements may have used any of our builds. Put on one zero, their energies agreed within 0.13 meV per atom in nine of ten, but about one magnetic run in fifty ended in another state."}, "notes": ["A learned potential took the relaxation's first steps, and DFT finished it. No distortion of lower symmetry was looked for, except any that an order of spins or orbitals brings, so the crystal may be unstable against one.", "The hull is built from a list of measured and predicted phases of these elements, in the same method. Most of those were relaxed by a learned potential and then loosely by DFT, which in a few left the potential's cell as it was.", "In our tests the cohesive energies of 22 transition metals missed by 0.4 eV per atom on average, and a compound carries its elements' errors in proportion.", "The states at the Fermi level are averaged over about 0.1 eV.", "A label such as Al1 counts that element's sites, in the structure's order.", "The formation energy is relative to bcc Ba, fcc Pd (ferromagnetic in r²SCAN, unlike the real metal; the moments lower that metal by about 10 meV per Pd atom) and fcc Al.", "Our list of phases has no other structure of this formula, so none was compared."], "structure": {"cell": {"a": 8.137, "c": 4.071}, "sites": [["Ba", "1a", 0, 0, 0], ["Pd", "2c", "1/3", "2/3", 0], ["Al", "3f", 0.5, 0, 0], ["Al", "6m", 0.2098, 0.4196, 0.5]], "relaxed_in": "r²SCAN", "before_relaxation": {"source": "a calculated one from the Alexandria database", "space_group": "P6/mmm", "cell": {"a": 8.213, "c": 4.071}, "sites": [["Ba", "1a", 0, 0, 0], ["Pd", "2c", "1/3", "2/3", 0], ["Al", "3f", 0.5, 0, 0], ["Al", "6m", 0.209, 0.418, 0.5]]}}, "values": {"formation_energy_eV_per_atom": -0.4, "energy_above_hull_meV_per_atom": 52, "cohesive_energy_eV_per_atom": 3.95, "band_gap_eV": 0.0, "states_at_fermi_level_per_eV_per_atom": 0.32, "unenhanced_sommerfeld_coefficient_mJ_per_K2_per_mol_of_atoms": 0.75, "density_g_per_cm3": 4.22, "volume_Å3_per_atom": 19.45, "magnetic_order": "none", "dimensions_of_bonding": 3, "is_polar": false, "nearest_neighbours_Å": {"Pd–Al": 2.35, "Ba–Al": 3.59}, "neighbours": {"Ba": "12 Al at 3.59 Å and 2 Ba at 4.07 Å [6 more Al at 4.07 Å]", "Pd": "9 Al (3 at 2.35 and 6 at 2.68 Å)", "Al1": "2 Pd at 2.35 Å (180° apart) and 8 Al at 2.93 Å", "Al2": "2 Pd at 2.68 Å, 8 Al (4 at 2.93, 2 at 2.96 and 2 at 3.02 Å) and 2 Ba at 3.59 Å"}, "lowest_mixture_of_other_formulas": [{"formula": "BaAl4", "space_group": "I4/mmm", "share_of_atoms": 0.417, "formation_energy_eV_per_atom": -0.28, "structure_is_from": "the Materials Project"}, {"formula": "Pd2Al3", "space_group": "P-3m1", "share_of_atoms": 0.417, "formation_energy_eV_per_atom": -0.804, "structure_is_from": "the Materials Project"}, {"formula": "Al", "share_of_atoms": 0.167}], "energy_above_that_mixture_meV_per_atom": 52}, "notes_on_the_results": {"notes": ["The relaxed crystal is itself among the listed phases, one built by analogy.", "No moments survive from a start with parallel spins."]}, "run_times": {"relaxation_and_ground_state": ["The learned potential PET-MAD, first guess at the structure, which DFT may not use (12 atoms): 16 s on 4 vCPUs (Intel Xeon).", "r²SCAN single point, 4 runs (12 atoms): from 7 s (225 k-points, light settings) to 14 s (225 k-points, spin-polarised, light settings) on 4 vCPUs (AMD EPYC), summing to 47 s.", "r²SCAN relaxation (12 atoms, 225 k-points, 4 steps): 8 s on 16 vCPUs (AMD EPYC).", "r²SCAN single point with band energies (12 atoms, 250 k-points, bands at 98 k-points): 7 s on 16 vCPUs (AMD EPYC).", "Together these used 8.2 vCPU-minutes."]}}